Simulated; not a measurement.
{"material": "amorphous SiO₂/largely crystalline HfO₂ with an oxide layer of 75% Ba and 25% Cs", "family": "dipole layers between amorphous silica and largely crystalline hafnia", "design": {"dopant": "Ba", "codopant": "Cs", "share": 25}, "added_cations_1e14_per_cm2": {"Ba": 5.44, "Cs": 1.81}, "method": "Learned potentials made this structure. NEP89 quenched the two films, and PET-MAD relaxed them, and then, with every mass set to 25 u, melted the middle of the stack at 5000 K, held it at 3200 K for 4.5 ps, cooled it to 1400 K in 9 ps and then to 100 K, and relaxed it. r²SCAN at 500 eV (PAW, Γ point, dipole correction) then relaxed it for up to 12 steps, towards 0.12 eV/Å. Atoms tagged 0 stayed where the potentials put them, and those tagged 2 moved as one body. The undoped stacks' and crystalline oxides' values were calculated beforehand in the DFT code, with the same PAW files. A threshold shift is the vacuum step of a blank, which is the same stack with a layer of HfO₂, less this stack's.", "check_against_measurements": "This method missed its check: for six elements, differences between mean shifts were 0.32 V off, where 0.25 was allowed and predicting no change gives 0.44. That supports a large change's direction, and not its size. The other quantities are unchecked. No measured shift was compared for Ba. No measured shift was compared for Cs.", "limits": "There is no silicon channel, gate metal or fixed charge, and the layer was put at the interface by hand. The potentials have no explicit long-range electrostatics. PET-MAD's energies favour large dipoles more than r²SCAN's do, so it probably exaggerates differences between layers. The slab's free faces can set its gap. The melt's height is fixed by an assumed volume for each oxide, which the added thickness mostly repeats.", "note": "This is one small glass. Its step scatters from glass to glass by 0.6 to 1.2 V, depending on the layer, so only the mean of many is a prediction. A state's shares are as the DFT code divides it among the atoms, and another division would give other shares.", "zero_of_the_shifts": "The blank only adds HfO₂ to HfO₂, which should shift nothing, yet its vacuum step lies 0.26 ± 0.05 V from that of the stack with no layer, for an unknown cause. So the zero of these shifts is unsure by about that much, and those from the blank were mostly more negative than the measured ones.", "threshold_shift_of_all_cells_V": {"mean": -1.542, "standard_error": 0.089, "cells": 127, "mean_from_the_stack_with_no_layer": -1.273}, "r2SCAN": {"vacuum_step_hafnia_less_silica_eV": -2.214, "slab_gap_eV": 2.373, "highest_filled_state_shares": {"O": 0.95, "Si": 0.04, "Hf": 0.0, "Cs": 0.0, "Ba": 0.01}, "lowest_empty_state_shares": {"O": 0.41, "Si": 0.0, "Hf": 0.59, "Cs": 0.0, "Ba": 0.0}, "threshold_shift_V": 1.264, "largest_force_left_eV_per_angstrom": 0.094, "dopants": {"Ba": {"effective_coordination_number": 5.97, "oxygen_bond_angstrom": 2.716, "share_of_its_oxygens_on_Si": 0.63, "share_of_its_oxygens_on_Hf": 0.5}, "Cs": {"effective_coordination_number": 6.98, "oxygen_bond_angstrom": 3.159, "share_of_its_oxygens_on_Si": 0.76, "share_of_its_oxygens_on_Hf": 0.29}}, "Si_O_Si_bridges": 42, "oxygens_on_one_Si": 12, "O_O_bonds": 0}, "structure_from_the_learned_potentials": {"cell_angstrom": [10.5, 10.5, 30.0], "elements": "O O O O Si O O Si O O O Si O O Si O O Si O O O O O O O O O O Si O Si O Si O O Si O Si O O O O Si O Si O O Si O O Si Si Si O O Si O O O O O Si Si O Si Si O Si Si Si O O O O O O O O O O Hf Hf Hf Hf Hf O Hf O O Hf Hf O O O O O O O O Hf O O O Hf Hf O Hf O O Hf Hf O Hf O O Hf O O O O O O Hf O O Hf Hf Hf O O Hf Hf Hf O Hf O O O O O O O O O O O Cs Ba Cs Ba Ba Ba O O O O O Ba Ba", "tags": "010000101011000010001100101101100111011101101010101010001111111000110110212121212221211122121222221122121221111222212111122112112111222211111221111111111111111", "positions_angstrom": [[1.927, 1.31, 7.692], [7.169, 8.302, 12.034], [3.949, 4.829, 5.92], [0.362, 1.265, 5.571], [1.901, 1.433, 6.059], [4.692, 8.739, 5.436], [6.669, 5.806, 12.813], [2.369, 4.428, 6.05], [1.13, 0.846, 12.448], [0.579, 6.617, 7.494], [0.776, 6.369, 11.573], [5.499, 5.154, 11.904], [9.398, 4.539, 7.272], [5.057, 4.369, 8.121], [8.849, 8.543, 6.116], [2.846, 0.21, 5.544], [3.425, 1.11, 11.18], [0.757, 1.27, 8.808], [10.086, 7.746, 5.395], [2.122, 8.178, 5.915], [1.903, 9.479, 16.408], [8.642, 6.299, 11.102], [7.41, 8.107, 5.483], [7.438, 3.297, 8.497], [5.501, 2.419, 10.128], [5.612, 6.641, 6.73], [4.896, 7.987, 9.664], [2.586, 8.254, 11.172], [5.364, 5.053, 6.69], [9.959, 4.254, 12.2], [3.483, 3.44, 13.602], [6.166, 9.104, 7.554], [8.04, 3.655, 7.02], [2.415, 3.176, 12.347], [10.444, 4.975, 9.575], [9.725, 9.06, 9.035], [9.86, 1.13, 8.004], [0.653, 8.781, 15.505], [3.805, 2.107, 14.485], [1.155, 2.145, 10.101], [2.357, 2.89, 5.497], [7.632, 10.23, 13.726], [7.885, 6.869, 12.454], [6.804, 4.389, 6.209], [1.951, 1.843, 11.531], [1.598, 4.3, 7.506], [4.364, 6.281, 11.621], [5.981, 8.136, 6.247], [5.838, 0.282, 11.88], [1.528, 5.65, 5.296], [4.97, 0.994, 10.694], [9.491, 1.085, 6.416], [6.035, 3.686, 9.264], [8.904, 10.156, 5.965], [3.611, 9.394, 7.742], [0.962, 7.053, 5.977], [4.885, 3.937, 12.778], [0.116, 7.838, 9.714], [8.681, 9.645, 10.037], [0.615, 10.111, 9.161], [6.182, 4.757, 10.482], [6.439, 9.528, 12.853], [3.756, 7.251, 10.5], [8.875, 8.168, 7.69], [4.966, 9.235, 8.633], [0.256, 5.11, 8.009], [2.605, 6.516, 9.571], [9.994, 5.368, 11.101], [3.306, 9.262, 6.143], [1.422, 7.302, 10.413], [5.129, 0.091, 9.405], [8.444, 2.309, 6.196], [2.529, 6.656, 24.642], [2.393, 2.949, 20.829], [2.525, 1.406, 24.645], [2.686, 0.121, 21.124], [6.027, 9.096, 24.701], [8.87, 1.982, 20.159], [4.274, 1.446, 22.691], [9.5, 9.624, 21.114], [9.528, 5.284, 23.171], [4.277, 2.699, 24.275], [0.778, 7.948, 24.272], [7.5, 3.455, 20.699], [7.776, 7.949, 24.272], [9.994, 9.901, 15.298], [1.043, 9.613, 20.615], [9.22, 0.8, 17.379], [7.776, 1.448, 22.69], [0.777, 2.698, 24.273], [0.358, 2.814, 20.709], [2.528, 9.096, 24.704], [0.296, 9.096, 18.808], [0.779, 4.17, 22.884], [0.773, 1.447, 22.689], [2.528, 3.847, 24.702], [9.526, 6.653, 24.643], [7.774, 6.698, 22.688], [3.703, 2.877, 18.617], [1.879, 8.008, 17.983], [6.025, 6.655, 24.643], [9.527, 3.844, 24.696], [4.421, 5.715, 19.193], [2.53, 0.034, 23.176], [8.078, 0.204, 15.68], [6.027, 1.406, 24.645], [6.027, 5.285, 23.172], [6.419, 10.156, 16.726], [9.489, 4.305, 21.1], [7.829, 8.247, 20.903], [4.045, 1.672, 20.323], [7.777, 9.421, 22.885], [6.027, 0.035, 23.175], [9.528, 9.093, 24.696], [6.028, 3.846, 24.699], [9.153, 0.27, 19.201], [4.275, 6.696, 22.686], [5.828, 7.87, 20.459], [1.826, 6.024, 18.255], [2.668, 5.523, 21.062], [6.292, 5.152, 21.111], [4.277, 4.169, 22.885], [4.277, 7.947, 24.273], [7.634, 2.016, 15.476], [4.693, 0.291, 19.052], [7.778, 2.699, 24.273], [5.684, 9.179, 18.305], [6.451, 5.985, 19.2], [4.277, 9.419, 22.886], [2.207, 8.07, 20.185], [2.654, 4.444, 19.313], [3.865, 7.07, 20.579], [9.529, 0.034, 23.173], [0.781, 9.421, 22.886], [2.528, 5.284, 23.172], [7.777, 4.171, 22.884], [7.457, 9.645, 19.474], [5.884, 2.309, 20.695], [5.254, 8.963, 13.724], [0.6, 0.931, 19.724], [8.357, 6.8, 19.822], [9.527, 1.402, 24.645], [0.776, 6.695, 22.688], [0.766, 3.62, 18.912], [8.908, 7.057, 13.647], [7.376, 4.263, 18.826], [7.835, 2.564, 12.575], [0.681, 5.7, 14.072], [4.955, 6.652, 15.309], [9.866, 9.44, 12.326], [1.207, 1.421, 17.023], [3.11, 10.1, 13.634], [1.233, 8.323, 14.087], [6.508, 7.336, 17.779], [2.956, 4.618, 14.536], [3.87, 8.252, 18.2], [0.397, 7.466, 16.476], [5.409, 2.22, 16.612], [9.748, 5.574, 18.056]]}, "structure_after_r2SCAN": {"cell_angstrom": [10.5, 10.5, 30.0], "elements": "O O O O Si O O Si O O O Si O O Si O O Si O O O O O O O O O O Si O Si O Si O O Si O Si O O O O Si O Si O O Si O O Si Si Si O O Si O O O O O Si Si O Si Si O Si Si Si O O O O O O O O O O Hf Hf Hf Hf Hf O Hf O O Hf Hf O O O O O O O O Hf O O O Hf Hf O Hf O O Hf Hf O Hf O O Hf O O O O O O Hf O O Hf Hf Hf O O Hf Hf Hf O Hf O O O O O O O O O O O Cs Ba Cs Ba Ba Ba O O O O O Ba Ba", "tags": "010000101011000010001100101101100111011101101010101010001111111000110110212121212221211122121222221122121221111222212111122112112111222211111221111111111111111", "positions_angstrom": [[1.927, 1.31, 7.692], [7.076, 8.354, 11.935], [3.949, 4.829, 5.92], [0.362, 1.265, 5.571], [1.901, 1.433, 6.059], [4.692, 8.739, 5.436], [6.651, 5.876, 12.803], [2.369, 4.428, 6.05], [1.103, 0.976, 12.405], [0.579, 6.617, 7.494], [0.753, 6.454, 11.564], [5.49, 5.181, 11.928], [9.398, 4.539, 7.272], [5.057, 4.369, 8.121], [8.849, 8.543, 6.116], [2.846, 0.21, 5.544], [3.355, 1.192, 11.05], [0.757, 1.27, 8.808], [10.086, 7.746, 5.395], [2.122, 8.178, 5.915], [2.087, 9.877, 16.01], [8.609, 6.368, 11.044], [7.41, 8.107, 5.483], [7.438, 3.297, 8.497], [5.489, 2.426, 10.093], [5.612, 6.641, 6.73], [4.9, 7.954, 9.622], [2.604, 8.285, 11.089], [5.364, 5.053, 6.69], [9.932, 4.374, 12.228], [3.356, 3.495, 13.537], [6.166, 9.104, 7.554], [8.04, 3.655, 7.02], [2.398, 3.31, 12.201], [10.437, 5.009, 9.582], [9.697, 9.081, 9.007], [9.86, 1.13, 8.004], [0.756, 9.148, 15.25], [3.63, 2.111, 14.354], [1.069, 2.234, 10.056], [2.357, 2.89, 5.497], [7.743, 10.351, 13.486], [7.83, 6.954, 12.377], [6.804, 4.389, 6.209], [1.911, 1.946, 11.458], [1.598, 4.3, 7.506], [4.344, 6.292, 11.598], [5.981, 8.136, 6.247], [5.692, 0.31, 11.903], [1.528, 5.65, 5.296], [4.919, 1.027, 10.658], [9.491, 1.085, 6.416], [6.028, 3.703, 9.26], [8.904, 10.156, 5.965], [3.611, 9.394, 7.742], [0.962, 7.053, 5.977], [4.809, 4.055, 12.883], [0.105, 7.87, 9.681], [8.642, 9.714, 9.966], [0.614, 10.136, 9.204], [6.17, 4.734, 10.515], [6.468, 9.595, 12.825], [3.747, 7.234, 10.449], [8.875, 8.168, 7.69], [4.966, 9.235, 8.633], [0.256, 5.11, 8.009], [2.58, 6.491, 9.553], [9.972, 5.454, 11.095], [3.306, 9.262, 6.143], [1.415, 7.33, 10.372], [5.139, 0.079, 9.415], [8.444, 2.309, 6.196], [2.749, 7.404, 24.258], [2.656, 3.616, 20.457], [2.745, 2.154, 24.261], [2.914, 0.814, 20.74], [6.247, 9.844, 24.317], [9.114, 2.66, 19.717], [4.494, 2.194, 22.307], [9.7, 10.383, 20.746], [9.748, 6.033, 22.786], [4.497, 3.447, 23.891], [0.998, 8.696, 23.888], [7.747, 4.079, 20.354], [7.996, 8.697, 23.888], [10.165, 10.301, 14.965], [1.235, 10.347, 20.25], [9.43, 1.512, 16.888], [7.996, 2.197, 22.306], [0.997, 3.446, 23.889], [0.612, 3.468, 20.287], [2.748, 9.844, 24.32], [0.454, 9.831, 18.436], [0.999, 4.918, 22.5], [0.993, 2.195, 22.305], [2.748, 4.595, 24.318], [9.746, 7.401, 24.259], [7.994, 7.446, 22.304], [4.069, 3.567, 18.275], [2.032, 8.637, 17.719], [6.245, 7.403, 24.258], [9.747, 4.592, 24.312], [4.688, 6.362, 18.837], [2.75, 0.783, 22.792], [8.255, 0.691, 15.296], [6.247, 2.154, 24.261], [6.247, 6.033, 22.788], [6.628, 10.764, 16.397], [9.724, 4.968, 20.693], [8.036, 9.005, 20.521], [4.308, 2.327, 19.915], [7.997, 10.169, 22.501], [6.247, 0.783, 22.791], [9.748, 9.841, 24.312], [6.248, 4.595, 24.315], [9.428, 0.958, 18.708], [4.495, 7.444, 22.302], [6.048, 8.598, 20.094], [2.137, 6.677, 17.921], [2.898, 6.242, 20.675], [6.523, 5.801, 20.752], [4.497, 4.917, 22.501], [4.497, 8.695, 23.888], [7.709, 2.406, 14.829], [4.912, 0.951, 18.623], [7.998, 3.447, 23.889], [5.931, 9.793, 17.98], [6.701, 6.632, 18.877], [4.497, 10.167, 22.502], [2.273, 8.718, 19.878], [2.952, 5.086, 18.968], [4.053, 7.806, 20.099], [9.749, 0.782, 22.789], [1.001, 10.169, 22.502], [2.748, 6.032, 22.788], [7.997, 4.919, 22.5], [7.719, 10.329, 19.024], [6.166, 2.872, 20.352], [5.39, 9.047, 13.838], [0.846, 1.628, 19.303], [8.557, 7.514, 19.504], [9.748, 2.15, 24.261], [0.996, 7.444, 22.304], [1.066, 4.28, 18.53], [8.866, 7.212, 13.547], [7.606, 4.91, 18.49], [8.33, 2.216, 11.606], [0.543, 5.897, 14.085], [4.879, 6.75, 15.302], [9.922, 9.452, 12.204], [1.502, 1.996, 16.24], [3.216, 10.1, 13.359], [1.268, 8.449, 13.901], [6.664, 7.962, 17.419], [2.711, 4.523, 14.592], [4.047, 8.871, 18.097], [0.441, 7.993, 16.356], [5.569, 2.661, 16.185], [9.986, 6.138, 17.909]]}, "run_times": ["melt and quench of 2 cells with the learned potential PET-MAD, 64 runs (159 atoms): 1,975 to 6,452 s each on 4 vCPUs (AMD EPYC, Intel Xeon).", "r²SCAN relaxation, 127 runs (159 atoms): 155 to 1,009 s each on 16 vCPUs (AMD EPYC, Intel Xeon).", "HSE06 single point, 4 runs (159 atoms): 439 to 896 s each on 16 vCPUs (AMD EPYC, Intel Xeon).", "r²SCAN relaxation (159 atoms): 468 s on 16 vCPUs (AMD EPYC)."]}